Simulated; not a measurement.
{"formula": "Sc3InO", "space_group": "Cmcm", "property": "Bader charges", "method": {"name": "r²SCAN, with Bader's analysis of the density", "program": "our DFT code", "known_error": "In our tests on over 100 crystals, our DFT code's and VASP's mean charges of an element differed by 0.01 e in the median, and by about 0.3 e at most, in perchlorates, where our DFT code's match a calculation with all the electrons."}, "notes": ["Sites are numbered by element in the order of the structure's list, and are given only where an element's atoms differ by 0.05 e or more.", "A Bader charge is not an oxidation state: in a salt it's usually smaller, and in an alloy it also counts how the atoms share the space.", "Our own script averages the atoms' charges, and gives any maximum of the density on a bond between two like atoms of a non-metal or metalloid to those atoms.", "Electrons between the atoms, as in an electride, count as an atom's unless the density has a maximum there."], "values": {"mean_charges_e": {"Sc": 1.19, "In": -2.05, "O": -1.52}, "charges_of_unlike_sites_e": {"Sc1": 0.99, "Sc2": 1.29}, "mean_basin_volumes_Å3": {"Sc": 14.5, "In": 37.7, "O": 12.5}}, "structure": {"cell": {"a": 6.074, "b": 10.273, "c": 6.01}, "sites": [["Sc", "4c", 0, 0.2466, 0.25], ["Sc", "8e", 0.2545, 0, 0], ["In", "4c", 0, 0.7642, 0.25], ["O", "4c", 0, 0.4475, 0.25]], "relaxed_in": "r²SCAN", "starting_structure": "a calculated one from the Alexandria database"}, "ground_state": {"method": "r²SCAN", "program": "our DFT code", "energy_above_hull_meV_per_atom": 71, "magnetic_order": "none"}, "notes_on_the_results": {"notes": ["The remaining notes are on the crystal's structure and ground state.", "The crystal lies 71 meV per atom above another structure of this formula, one from OQMD in space group Pm-3m."]}, "run_times": {"this_property": ["Our DFT code, r²SCAN single point with Bader charges (10 atoms, 480 k-points): 33 s on 4 vCPUs (AMD EPYC)."]}}